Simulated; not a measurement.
{"formula": "Tl3Ba2PaS6", "space_group": "C2/m", "property": "Bader charges", "method": {"name": "r²SCAN+rVV10, with Bader's analysis of the density", "program": "our DFT code", "known_error": "In our tests on over 100 crystals, our DFT code's and VASP's mean charges of an element differed by 0.01 e in the median, and by about 0.3 e at most, in perchlorates, where our DFT code's match a calculation with all the electrons."}, "notes": ["A Bader charge is not an oxidation state: in a salt it's usually smaller, and in an alloy it also counts how the atoms share the space.", "Our own script averages the atoms' charges, and gives any maximum of the density on a bond between two like atoms of a non-metal or metalloid to those atoms.", "The values leave out spin–orbit coupling.", "The remaining notes are on the crystal's structure and ground state.", "Few compounds of Pa have been made, so a missing competing phase is likelier than usual.", "The gap in r²SCAN+rVV10 is typically 20 to 30% too narrow, by our tests.", "With spin–orbit coupling a gap in r²SCAN+rVV10 is usually too narrow, so it needn't be nearer the real one than the gap without."], "values": {"mean_charges_e": {"Tl": 0.58, "Ba": 1.48, "Pa": 2.32, "S": -1.17}, "mean_basin_volumes_Å3": {"Tl": 32.7, "Ba": 27.3, "Pa": 18.9, "S": 31.4}}, "structure": {"cell": {"a": 7.651, "b": 13.155, "c": 7.567, "beta": 109.02}, "sites": [["Tl", "2a", 0, 0, 0], ["Tl", "4g", 0, 0.3357, 0], ["Ba", "4h", 0, 0.1664, 0.5], ["Pa", "2d", 0, 0.5, 0.5], ["S", "4i", 0.2868, 0, 0.7236], ["S", "8j", 0.2132, 0.3576, 0.7091]], "relaxed_in": "r²SCAN+rVV10", "starting_structure": "a calculated one from the Alexandria database"}, "ground_state": {"method": "r²SCAN+rVV10", "program": "our DFT code", "energy_above_hull_meV_per_atom": 0, "magnetic_order": "none"}, "run_times": {"this_property": ["Our DFT code, r²SCAN+rVV10 single point with Bader charges (12 atoms, 5×5×5 k-mesh): 22 s on 16 vCPUs (Intel Xeon)."]}}